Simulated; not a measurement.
{"formula": "WNiRh", "space_group": "Imm2", "property": "relaxed structure and formation energy", "method": {"name": "r²SCAN", "program": "our DFT code", "known_error": "On alloys and other crystals with few anions or none in our tests, it missed measured formation enthalpies by 0.05 eV per atom and volumes by 1.5% on average. Its competing phases and elements may have used any of our builds. Put on one zero, their energies agreed within 0.13 meV per atom in nine of ten, but about one magnetic run in fifty ended in another state."}, "notes": ["A learned potential took the relaxation's first steps, and DFT finished it. No distortion of lower symmetry was looked for, except any that an order of spins or orbitals brings, so the crystal may be unstable against one.", "The values with spin–orbit coupling rest on a further run, with no atom moved. All the others leave it out. In our tests on six compounds, our DFT code and VASP differed by 0.01 eV per atom on average in the coupling's effect on the formation energy.", "The hull is built from a list of measured and predicted phases of these elements, in the same method. Most of those were relaxed by a learned potential and then loosely by DFT, which in a few left the potential's cell as it was.", "In our tests the cohesive energies of 22 transition metals missed by 0.4 eV per atom on average, and a compound carries its elements' errors in proportion.", "The states at the Fermi level are averaged over about 0.1 eV.", "The formation energy is relative to bcc W, ferromagnetic fcc Ni and fcc Rh.", "Our list of phases has no other structure of this formula, so none was compared."], "values": {"formation_energy_eV_per_atom": -0.135, "energy_above_hull_meV_per_atom": 32, "cohesive_energy_eV_per_atom": 6.16, "band_gap_eV": 0.0, "states_at_fermi_level_per_eV_per_atom": 0.67, "unenhanced_sommerfeld_coefficient_mJ_per_K2_per_mol_of_atoms": 1.58, "density_g_per_cm3": 14.39, "volume_Å3_per_atom": 13.28, "magnetic_order": "none", "formation_energy_with_spin_orbit_eV_per_atom": -0.125, "band_gap_with_spin_orbit_eV": 0.0, "states_at_fermi_level_with_spin_orbit_per_eV_per_atom": 0.68, "dimensions_of_bonding": 3, "is_polar": true, "nearest_neighbours_Å": {"W–Rh": 2.62, "W–Ni": 2.63}, "neighbours": {"W": "5 Rh (1 at 2.62 and 4 at 2.67 Å), 5 Ni (4 at 2.63 and 1 at 2.70 Å) and 2 W at 2.71 Å [cuboctahedron]", "Ni": "5 W (4 at 2.63 and 1 at 2.70 Å), 5 Rh (4 at 2.64 and 1 at 2.67 Å) and 2 Ni at 2.71 Å [cuboctahedron]", "Rh": "5 W (1 at 2.62 and 4 at 2.67 Å), 5 Ni (4 at 2.64 and 1 at 2.67 Å) and 2 Rh at 2.71 Å [cuboctahedron]"}, "lowest_mixture_of_other_formulas": [{"formula": "WNiRh2", "space_group": "Pmmn", "share_of_atoms": 0.444, "formation_energy_eV_per_atom": -0.228, "structure_is_from": "Alexandria"}, {"formula": "WNi2Rh", "space_group": "Pnma", "share_of_atoms": 0.444, "formation_energy_eV_per_atom": -0.149, "structure_is_by_analogy": true}, {"formula": "W", "share_of_atoms": 0.111}], "energy_above_that_mixture_meV_per_atom": 32}, "structure": {"cell": {"a": 2.708, "b": 3.687, "c": 7.981}, "sites": [["W", "2a", 0, 0, 0], ["Ni", "2a", 0, 0, 0.338], ["Rh", "2a", 0, 0, 0.6723]], "relaxed_in": "r²SCAN", "before_relaxation": {"source": "a calculated one from the Alexandria database", "space_group": "Imm2", "cell": {"a": 2.732, "b": 3.733, "c": 8.06}, "sites": [["W", "2a", 0, 0, 0], ["Ni", "2a", 0, 0, 0.3381], ["Rh", "2a", 0, 0, 0.6718]]}}, "notes_on_the_results": {"notes": ["No lower state came from starting with parallel or opposed spins."]}, "run_times": {"relaxation_and_ground_state": ["The learned potential PET-OMat, first guess at the structure, which DFT may not use (3 atoms): 11 s on 4 vCPUs (AMD EPYC).", "Our DFT code, r²SCAN single point, 11 runs: from 9 s (3 atoms, 240 k-points, spin-polarised) to 32 s (6 atoms, 512 k-points, spin-polarised, light settings) on 4 vCPUs (AMD EPYC), summing to 3.2 min.", "Our DFT code, r²SCAN relaxation (3 atoms, 960 k-points, 6 steps): 17 s on 4 vCPUs (AMD EPYC).", "Our DFT code, r²SCAN relaxation (3 atoms, 5,184 k-points, 5 steps): 17 s on 16 vCPUs (AMD EPYC).", "Our DFT code, r²SCAN single point with band energies (3 atoms, 1,125 k-points, bands at 817 k-points): 19 s on 4 vCPUs (AMD EPYC).", "Our DFT code, r²SCAN single point with density of states (3 atoms, 3,888 k-points): 26 s on 4 vCPUs (AMD EPYC).", "Our DFT code, r²SCAN+SOC single point with density of states (3 atoms, 3,888 k-points): 29 s on 16 vCPUs (AMD EPYC).", "Together these used 30 vCPU-minutes."]}}